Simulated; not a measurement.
{"formula": "Mg6RhZn", "space_group": "I4/mmm", "property": "relaxed structure and formation energy", "method": {"name": "r²SCAN", "program": "dft", "known_error": "On alloys and other crystals with few anions or none in our tests, it missed measured formation enthalpies by 0.05 eV per atom and volumes by 1.5% on average. Its competing phases and elements may have used any of our builds. Put on one zero, their energies agreed within 0.13 meV per atom in nine of ten, but about one magnetic run in fifty ended in another state."}, "notes": ["A learned potential took the relaxation's first steps, and DFT finished it. No distortion of lower symmetry was looked for, except any that an order of spins or orbitals brings, so the crystal may be unstable against one.", "The hull is built from a list of measured and predicted phases of these elements, in the same method. Most of those were relaxed by a learned potential and then loosely by DFT, which in a few left the potential's cell as it was.", "In our tests the cohesive energies of 22 transition metals missed by 0.4 eV per atom on average, and a compound carries its elements' errors in proportion.", "The states at the Fermi level are averaged over about 0.1 eV.", "A label such as Mg1 counts that element's sites, in the structure's order.", "The formation energy is relative to hcp Mg, fcc Rh and hcp Zn.", "Our list of phases has no other structure of this formula, so none was compared."], "structure": {"cell": {"a": 4.539, "c": 14.603}, "sites": [["Mg", "4e", 0, 0, 0.2446], ["Mg", "8g", 0, 0.5, 0.1043], ["Rh", "2a", 0, 0, 0], ["Zn", "2b", 0, 0, 0.5]], "relaxed_in": "r²SCAN", "before_relaxation": {"source": "a calculated one from the Alexandria database", "space_group": "I4/mmm", "cell": {"a": 4.569, "c": 14.697}, "sites": [["Mg", "4e", 0, 0, 0.2449], ["Mg", "8g", 0, 0.5, 0.1051], ["Rh", "2a", 0, 0, 0], ["Zn", "2b", 0, 0, 0.5]]}}, "values": {"formation_energy_eV_per_atom": -0.183, "energy_above_hull_meV_per_atom": 56, "cohesive_energy_eV_per_atom": 2.33, "band_gap_eV": 0.0, "states_at_fermi_level_per_eV_per_atom": 0.3, "unenhanced_sommerfeld_coefficient_mJ_per_K2_per_mol_of_atoms": 0.7, "density_g_per_cm3": 3.47, "volume_Å3_per_atom": 18.81, "magnetic_order": "none", "dimensions_of_bonding": 3, "is_polar": false, "nearest_neighbours_Å": {"Mg–Rh": 2.73, "Mg–Zn": 2.73, "Mg–Mg": 3.05}, "neighbours": {"Mg1": "12 Mg (4 at 3.06, 4 at 3.17 and 4 at 3.21 Å)", "Mg2": "2 Rh at 2.73 Å, 2 Zn at 2.73 Å and 9 Mg at 3.05 to 3.21 Å", "Rh": "8 Mg at 2.73 Å [cube]", "Zn": "8 Mg at 2.73 Å [cube]"}, "shortest_distances_of_other_pairs_Å": {"Rh–Zn": 3.21}, "lowest_mixture_of_other_formulas": [{"formula": "Mg44Rh7", "space_group": "F-43m", "share_of_atoms": 0.787, "formation_energy_eV_per_atom": -0.228, "structure_is_from": "the Materials Project"}, {"formula": "MgZn2", "space_group": "P6_3/mmc", "share_of_atoms": 0.111, "formation_energy_eV_per_atom": -0.165, "structure_is_from": "the Materials Project"}, {"formula": "Mg2RhZn3", "space_group": "R-3m", "share_of_atoms": 0.102, "formation_energy_eV_per_atom": -0.399, "structure_is_from": "Alexandria"}], "energy_above_that_mixture_meV_per_atom": 56}, "notes_on_the_results": {"notes": ["No lower state came from starting with parallel or opposed spins."]}, "run_times": {"relaxation_and_ground_state": ["The learned potential PET-MAD, first guess at the structure, which DFT may not use (8 atoms): 9 s on 4 vCPUs (Intel Xeon).", "r²SCAN single point, 8 runs: from 5 s (8 atoms, 243 k-points, light settings) to 13 s (16 atoms, 128 k-points, spin-polarised, light settings) on 4 vCPUs (AMD EPYC), summing to 70 s.", "r²SCAN single point, 2 runs (16 atoms, spin-polarised, light settings): 10 s (128 k-points) and 10 s (144 k-points) on 16 vCPUs (AMD EPYC).", "r²SCAN relaxation (8 atoms, 243 k-points, 4 steps): 13 s on 4 vCPUs (AMD EPYC).", "r²SCAN single point with band energies (8 atoms, 288 k-points, bands at 153 k-points): 13 s on 4 vCPUs (AMD EPYC).", "Together these used 12 vCPU-minutes."]}}